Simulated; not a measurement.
{"formula": "Sc3Nb3Ru10B4", "space_group": "Amm2", "property": "orbital make-up of the electronic states", "method": {"name": "r²SCAN, with Löwdin's projections of the states", "program": "our DFT code", "known_error": "In our tests on 61 crystals, our DFT code and VASP agreed within 0.05 eV on a centre and 1 point on a share nine times in ten, but another choice of orbitals often changes a share by 10 to 60% of itself, and typically moves a centre by 0.1 eV, or by 0.3 for an early metal's d and 0.7 for a metal's p."}, "notes": ["Our DFT code projects the states on free atoms' orbitals, made orthogonal by Löwdin's method, and our own script averages over energy, so counts and shares are approximate.", "A shell's centre is the mean energy of the middle 80% of its filled states, over all its element's atoms, and its marks are the means around their 10% and 90% points. Its count includes its share of the bonds, so a formally empty shell has one too.", "Energies are from the Fermi level, and states are counted down to −12 eV, or −17 for Sc 3d, Nb 4d and B 2p. A shell may have gaps between its marks, so its centre is a mean and needn't be a level. Weight in a distant band can pull a mark far out, and the centre too.", "Densities of states are of both spins, and are converged to about 5%, except beside narrow peaks and in dips. Those at the Fermi level are averaged over about 0.1 eV, so beside a steep edge they take in its tail.", "The rest of the states lies in shells that aren't named, such as most elements' outer s, or in no orbital, as between the atoms. Most metals' empty p shells aren't projected on, so their neighbours' counts and shares take in part of that weight.", "The d shell of Sc is wide enough to take in part of the neighbours' states, so its weight in the filled states and at the Fermi level can be too high."], "structure": {"cell": {"a": 3.057, "b": 13.283, "c": 13.306}, "sites": [["Sc", "2a", 0, 0, 0], ["Sc", "4d", 0, 0.1743, 0.3244], ["Nb", "2a", 0, 0, 0.6507], ["Nb", "4d", 0, 0.2476, 0.0734], ["Ru", "2b", 0.5, 0, 0.3272], ["Ru", "2b", 0.5, 0, 0.8197], ["Ru", "4e", 0.5, 0.1028, 0.5082], ["Ru", "4e", 0.5, 0.1056, 0.1485], ["Ru", "4e", 0.5, 0.1734, 0.7157], ["Ru", "4e", 0.5, 0.1767, 0.9288], ["B", "2a", 0, 0, 0.2047], ["B", "2a", 0, 0, 0.4458], ["B", "4d", 0, 0.1226, 0.8237]], "relaxed_in": "r²SCAN", "starting_structure": "a calculated one from the Materials Project"}, "values": {"filled_shells": {"Sc 3d": {"electrons_per_atom": 1.7, "centre_eV": -2.04, "lower_mark_eV": -4.8, "upper_mark_eV": -0.4}, "Nb 4d": {"electrons_per_atom": 4.0, "centre_eV": -2.84, "lower_mark_eV": -4.9, "upper_mark_eV": -0.8}, "Ru 4d": {"electrons_per_atom": 7.3, "centre_eV": -2.58, "lower_mark_eV": -5.0, "upper_mark_eV": -0.7}, "B 2p": {"electrons_per_atom": 2.4, "centre_eV": -4.0, "lower_mark_eV": -5.7, "upper_mark_eV": -1.1}}, "states_at_the_fermi_level_per_eV_per_atom": 0.61, "mean_states_per_eV_per_atom_in_ranges_from_the_fermi_level": {"−1.5 to 0 eV": 0.99, "−0.3 to 0 eV": 0.7, "0 to 0.3 eV": 0.45, "0 to 1.5 eV": 0.32}, "shares_at_the_fermi_level_percent": {"Ru 4d": 55, "Nb 4d": 12, "Sc 3d": 11, "B 2p": 7, "the rest": 15}, "states_at_the_fermi_level_per_eV_per_atom_of_its_element": {"Sc 3d": 0.43, "Nb 4d": 0.5, "Ru 4d": 0.67, "B 2p": 0.22}}, "ground_state": {"method": "r²SCAN", "program": "our DFT code", "energy_above_hull_meV_per_atom": 4, "magnetic_order": "none"}, "notes_on_the_results": {"notes": ["Within 1.5 eV of the Fermi level the density of states, per eV and atom and averaged over about 0.1 eV, is highest (1.22) at −1.10 eV. Within 1.5 eV of the Fermi level it is lowest (0.081) at +0.85 eV."]}, "run_times": {"this_property": ["Our DFT code, r²SCAN single point with density of states (20 atoms, 192 k-points, 1,029-point k-mesh for the density of states): 98 s on 16 vCPUs (AMD EPYC)."]}}